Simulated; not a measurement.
{"formula": "WMo3Te2Se6", "space_group": "P3m1", "property": "electric field gradients and quadrupole couplings", "method": {"name": "r²SCAN+rVV10", "program": "dft", "known_error": "In our tests on 74 crystals, 83 quadrupole couplings of various elements lay typically 10% from the measured ones, and within 25% four times in five, though small ones can be far off."}, "notes": ["The gradients are for atoms at rest. Vzz is the tensor's principal value of largest size. A coupling is the size of eQVzz/h, for the isotope's tabulated quadrupole moment Q (Stone, IAEA, INDC(NDS)-0833, 2021). A site's number counts its element's sites in the structure's order.", "Spin–orbit coupling is left out, which can move the gradients at and beside W and Te. In our tests it moved some heavy elements' by next to nothing, and Bi's in Bi₂Se₃ by over half.", "We haven't compared a gradient at W with measurement, so the known error doesn't cover it.", "The remaining notes are on the crystal's structure and ground state.", "Without spin–orbit coupling, a narrow gap in r²SCAN+rVV10 of a compound of Sb, Te, Hg or Tl can be too wide as well as too narrow."], "values": {"sites": {"W": {"Vzz_1e21_V_per_m2": -19.1, "asymmetry": 0.0}, "Mo1": {"Vzz_1e21_V_per_m2": -7.89, "asymmetry": 0.0, "Vzz_axis": "along c", "isotope": "95Mo", "quadrupole_coupling_size_MHz": 4.2, "highest_NQR_line_MHz": 1.26}, "Mo2": {"Vzz_1e21_V_per_m2": -7.91, "asymmetry": 0.0, "Vzz_axis": "along c", "isotope": "95Mo", "quadrupole_coupling_size_MHz": 4.21, "highest_NQR_line_MHz": 1.26}, "Mo3": {"Vzz_1e21_V_per_m2": -3.07, "asymmetry": 0.0, "Vzz_axis": "along c", "isotope": "95Mo", "quadrupole_coupling_size_MHz": 1.63, "highest_NQR_line_MHz": 0.49}, "Te1": {"Vzz_1e21_V_per_m2": -19.2, "asymmetry": 0.0}, "Te2": {"Vzz_1e21_V_per_m2": -19.4, "asymmetry": 0.0}, "Se1": {"Vzz_1e21_V_per_m2": -11.0, "asymmetry": 0.0}, "Se2": {"Vzz_1e21_V_per_m2": -10.9, "asymmetry": 0.0}, "Se3": {"Vzz_1e21_V_per_m2": -9.39, "asymmetry": 0.0}, "Se4": {"Vzz_1e21_V_per_m2": -10.9, "asymmetry": 0.0}, "Se5": {"Vzz_1e21_V_per_m2": -10.6, "asymmetry": 0.0}, "Se6": {"Vzz_1e21_V_per_m2": -9.15, "asymmetry": 0.0}}}, "structure": {"cell": {"a": 3.358, "c": 26.798}, "sites": [["W", "1a", 0, 0, 0], ["Mo", "1a", 0, 0, 0.4854], ["Mo", "1b", "1/3", "2/3", 0.243], ["Mo", "1b", "1/3", "2/3", 0.7423], ["Te", "1a", 0, 0, 0.6726], ["Te", "1a", 0, 0, 0.8119], ["Se", "1a", 0, 0, 0.1818], ["Se", "1a", 0, 0, 0.3042], ["Se", "1b", "1/3", "2/3", 0.0614], ["Se", "1b", "1/3", "2/3", 0.4243], ["Se", "1b", "1/3", "2/3", 0.5467], ["Se", "1b", "1/3", "2/3", 0.9386]], "relaxed_in": "r²SCAN+rVV10", "starting_structure": "a calculated one from the Alexandria database"}, "ground_state": {"method": "r²SCAN+rVV10", "program": "dft", "energy_above_hull_meV_per_atom": 25, "magnetic_order": "none"}, "notes_on_the_results": {"notes": ["By Löwdin's projections, Mo1's d orbitals hold 5.22 electrons, and dxy + dx²−y² − (dxz + dyz)/2 − dz² is −0.01, with z along the axis of Vzz; Mo2's d orbitals hold 5.22 electrons, and dxy + dx²−y² − (dxz + dyz)/2 − dz² is −0.01, with z along the axis of Vzz; Mo3's d orbitals hold 5.52 electrons, and dxy + dx²−y² − (dxz + dyz)/2 − dz² is +0.08, with z along the axis of Vzz. These counts move charge from anions to cations, so they compare only between sites with like neighbours, and to about 0.03 electron. A positive imbalance makes Vzz more positive, but uneven p orbitals, which aren't counted, often outweigh it."]}, "run_times": {"this_property": ["r²SCAN+rVV10 single point with electric field gradients (12 atoms, 225 k-points): 50 s on 4 vCPUs (AMD EPYC).", "r²SCAN+rVV10 single point (12 atoms, 225 k-points): 66 s on 4 vCPUs (AMD EPYC).", "Together these used 7.7 vCPU-minutes."]}}